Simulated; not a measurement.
{"formula": "Hf2VFe5B2", "space_group": "P4/mbm", "property": "orbital make-up of the electronic states", "method": {"name": "r²SCAN, with Löwdin's projections of the states", "program": "our DFT code", "known_error": "In our tests on 61 crystals, our DFT code and VASP agreed within 0.05 eV on a centre and 1 point on a share nine times in ten, but another choice of orbitals often changes a share by 10 to 60% of itself, and typically moves a centre by 0.1 eV, or by 0.3 for an early metal's d and 0.7 for a metal's p."}, "notes": ["Our DFT code projects the states on free atoms' orbitals, made orthogonal by Löwdin's method, and our own script averages over energy, so counts and shares are approximate.", "A shell's centre is the mean energy of the middle 80% of its filled states, over all its element's atoms, and its marks are the means around their 10% and 90% points. Its count includes its share of the bonds, so a formally empty shell has one too.", "Energies are from the Fermi level, and states are counted down to −12 eV, or −17 for Hf 5d, V 3d and B 2p. A shell may have gaps between its marks, so its centre is a mean and needn't be a level. Weight in a distant band can pull a mark far out, and the centre too.", "Densities of states are of both spins, and are converged to about 5%, except beside narrow peaks and in dips. Those at the Fermi level are averaged over about 0.1 eV, so beside a steep edge they take in its tail.", "The rest of the states lies in shells that aren't named, such as most elements' outer s, or in no orbital, as between the atoms. Most metals' empty p shells aren't projected on, so their neighbours' counts and shares take in part of that weight.", "These states are calculated without spin–orbit coupling, which would split Hf 5d.", "The remaining notes are on the crystal's structure and ground state.", "r²SCAN puts the magnetic metals Cr, Fe and Co too low in energy beside many of their compounds, so one that has been made can seem unstable, most of all where that element is among its competing phases."], "caution": "The crystal's structure or ground state is in some doubt; see the notes after the results.", "structure": {"cell": {"a": 8.747, "c": 2.916}, "sites": [["Hf", "4g", 0.1757, 0.6757, 0], ["V", "2a", 0, 0, 0], ["Fe", "2c", 0, 0.5, 0.5], ["Fe", "8j", 0.0675, 0.2162, 0.5], ["B", "4g", 0.3792, 0.8792, 0]], "relaxed_in": "r²SCAN", "starting_structure": "a calculated one from the Alexandria database"}, "values": {"filled_shells": {"Hf 5d": {"electrons_per_atom": 3.1, "centre_eV": -2.67, "lower_mark_eV": -5.9, "upper_mark_eV": -0.8}, "V 3d": {"electrons_per_atom": 3.8, "centre_eV": -2.12, "lower_mark_eV": -3.6, "upper_mark_eV": -0.9}, "Fe 3d": {"electrons_per_atom": 6.9, "centre_eV": -1.74, "lower_mark_eV": -3.9, "upper_mark_eV": -0.4}, "B 2p": {"electrons_per_atom": 2.7, "centre_eV": -3.88, "lower_mark_eV": -6.1, "upper_mark_eV": -1.5}}, "states_at_the_fermi_level_per_eV_per_atom": 0.36, "mean_states_per_eV_per_atom_in_ranges_from_the_fermi_level": {"−1.5 to 0 eV": 1.34, "−0.3 to 0 eV": 0.73, "0 to 0.3 eV": 0.24, "0 to 1.5 eV": 0.64}, "shares_at_the_fermi_level_percent": {"Fe 3d": 73, "Hf 5d": 7, "V 3d": 5, "B 2p": 4, "the rest": 11}, "states_at_the_fermi_level_per_eV_per_atom_of_its_element": {"Hf 5d": 0.12, "V 3d": 0.17, "Fe 3d": 0.54, "B 2p": 0.073}}, "ground_state": {"method": "r²SCAN", "program": "our DFT code", "energy_above_hull_meV_per_atom": 182, "magnetic_order": "ferrimagnetic", "kind_of_order_is_decided_in_this_method": false}, "notes_on_the_results": {"notes": ["Within 1.5 eV of the Fermi level the density of states, per eV and atom and averaged over about 0.1 eV, is highest (1.81) at −1.05 eV. Within 1.5 eV of the Fermi level it is lowest (0.086) at +0.50 eV.", "The remaining notes are on the crystal's structure and ground state.", "The magnetic order is undecided, since the lowest states are too close to rank with confidence. DFT often gives a metal weak moments that the real one lacks, so this one's may not be real."]}, "run_times": {"this_property": ["Our DFT code, r²SCAN single point with density of states (20 atoms, 192 k-points, 1,408-point k-mesh for the density of states, spin-polarised): 2.0 min on 16 vCPUs (AMD EPYC)."]}}